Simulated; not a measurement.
{"formula": "ScTi3In3", "space_group": "P6_3/m", "property": "magnetic moments under pressure", "method": {"name": "r²SCAN, from cells of slightly less and more volume with the shape and atoms relaxed, at 0 K", "program": "dft", "known_error": "In our tests of r²SCAN on three strongly magnetic metals, the net moment's fall with pressure was within 12% of the measured one in two of them, but three times too small in YFe₂, and in 29 crystals whose d ln m/d ln V was 1 or more, another meta-GGA found no magnetic order in half, and typically differed by a factor of two in the rest."}, "notes": ["The remaining notes are on the crystal's structure and ground state.", "A non-collinear magnetic order, of which none was calculated, may be lower.", "r²SCAN can give a metal moments that are too large, or that the real one lacks, and can choose the wrong order."], "caution": "The crystal's structure or ground state is in some doubt; see the notes after the results.", "values": {"log_moment_slope_with_log_volume": 1.44, "hydrostatic_bulk_modulus_GPa": 85.6}, "structure": {"cell": {"a": 8.246, "c": 4.781}, "sites": [["Sc", "2c", "1/3", "2/3", 0.25], ["Ti", "6h", 0.0155, 0.2126, 0.25], ["In", "6h", 0.4522, 0.3721, 0.25]], "relaxed_in": "r²SCAN", "starting_structure": "a calculated one from the Alexandria database"}, "ground_state": {"method": "r²SCAN", "program": "dft", "energy_above_hull_meV_per_atom": 69, "magnetic_order": "ferrimagnetic"}, "notes_on_the_results": {"notes": ["With 2% less and more volume (steps of 0.02 in ln V), and the shape and atoms relaxed, in the same magnetic order, the pressure changes by +1.79 and −1.63 GPa, which is a bulk modulus of 85.6 GPa. Each 1% of volume changes a by 0.37% and c by 0.26%.", "The integral of the spin density's size, which is 0.42 μB per atom, changes by −2.91% when squeezed and by +2.87% when stretched, so d ln m/d ln V is 1.44. The net moment changes by −0.012 and +0.011 μB per formula unit.", "The remaining notes are on the crystal's structure and ground state.", "In its magnetic order, a distortion strains the crystal by up to 0.2% and shifts atoms by up to 0.02 Å, which is averaged out in the structure that is given."]}, "run_times": {"this_property": ["r²SCAN relaxation in a fixed cell, 7 runs (14 atoms, 324 k-points, spin-polarised): from 1.8 min (3 steps) to 3.0 min (4 steps) on 16 vCPUs (Intel Xeon), summing to 17 min."]}}